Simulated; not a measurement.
{"material": "amorphous SiO₂/largely crystalline HfO₂ with an oxide layer of 75% Pm and 25% Mg", "family": "dipole layers between amorphous silica and largely crystalline hafnia", "design": {"dopant": "Pm", "codopant": "Mg", "share": 25}, "added_cations_1e14_per_cm2": {"Mg": 1.81, "Pm": 5.44}, "method": "Learned potentials made this structure. NEP89 quenched the two films, and PET-MAD relaxed them, and then, with every mass set to 25 u, melted the middle of the stack at 5000 K, held it at 3200 K for 4.5 ps, cooled it to 1400 K in 9 ps and then to 100 K, and relaxed it. r²SCAN in our DFT code at 500 eV (PAW, Γ point, dipole correction) then relaxed it for up to 12 steps, towards 0.12 eV/Å. Atoms tagged 0 stayed where the potentials put them, and those tagged 2 moved as one body. The undoped stacks' and crystalline oxides' values were calculated beforehand in our DFT code, with the same PAW files. A threshold shift is the vacuum step of a blank, which is the same stack with a layer of HfO₂, less this stack's. The learned potential is poor for open 4f shells, so it melted La in place of Pm, and only the DFT relaxation tells the two apart. There Pm is trivalent, with its 4f electrons held in the core, so their levels are left out of the gap.", "check_against_measurements": "This method missed its check: for six elements, differences between mean shifts were 0.32 V off, where 0.25 was allowed and predicting no change gives 0.44. That supports a large change's direction, and not its size. The other quantities are unchecked. No measured shift was compared for Pm.", "limits": "There is no silicon channel, gate metal or fixed charge, and the layer was put at the interface by hand. The potentials have no explicit long-range electrostatics. PET-MAD's energies favour large dipoles more than r²SCAN's do, so it probably exaggerates differences between layers. The slab's free faces can set its gap. The melt's height is fixed by an assumed volume for each oxide, which the added thickness mostly repeats.", "note": "This is one small glass. Its step scatters from glass to glass by 0.6 to 1.2 V, depending on the layer, so only the mean of many is a prediction. A state's shares are as our DFT code divides it among the atoms, and another division would give other shares.", "caution": "Some of these results are doubtful; see the notes after them.", "zero_of_the_shifts": "The blank only adds HfO₂ to HfO₂, which should shift nothing, yet its vacuum step lies 0.26 ± 0.05 V from that of the stack with no layer, for an unknown cause. So the zero of these shifts is unsure by about that much, and those from the blank were mostly more negative than the measured ones.", "threshold_shift_of_all_cells_V": {"mean": -0.619, "standard_error": 0.078, "cells": 128, "mean_from_the_stack_with_no_layer": -0.355}, "r2SCAN": {"vacuum_step_hafnia_less_silica_eV": -1.206, "slab_gap_eV": 4.175, "highest_filled_state_shares": {"O": 0.95, "Si": 0.01, "Hf": 0.01, "Mg": 0.0, "Pm": 0.02}, "lowest_empty_state_shares": {"O": 0.39, "Si": 0.0, "Hf": 0.61, "Mg": 0.0, "Pm": 0.0}, "threshold_shift_V": -0.133, "largest_force_left_eV_per_angstrom": 0.059, "dopants": {"Mg": {"effective_coordination_number": 3.89, "oxygen_bond_angstrom": 1.969, "share_of_its_oxygens_on_Si": 0.67, "share_of_its_oxygens_on_Hf": 0.0}, "Pm": {"effective_coordination_number": 5.69, "oxygen_bond_angstrom": 2.388, "share_of_its_oxygens_on_Si": 0.4, "share_of_its_oxygens_on_Hf": 0.6}}, "Si_O_Si_bridges": 43, "oxygens_on_one_Si": 10, "O_O_bonds": 0}, "structure_from_the_learned_potentials": {"cell_angstrom": [10.5, 10.5, 29.0], "elements": "O Si O O O O Si O O O Si O O O Si O O Si O Si O Si O O O Si O Si Si O Si Si O O O O Si O O O O O Si O O O O O Si Si Si Si O O O O O O O O Si O O Si Si Si O O Si O Si O Hf O O O Hf Hf Hf O O O Hf Hf O O O Hf Hf O O Hf O O O O Hf O O Hf Hf Hf O O O O O O Hf O Hf O O O O O Hf O Hf Hf O Hf O Hf O O O O O O Hf O Hf O O O O O Hf Hf O O O O Mg Pm O O O Pm O Mg O O O O Pm O Pm O O Pm Pm", "tags": "1010111101100101101110101000101111011100001000010010101001000001011011002222222111221221121211111221122211222111212121212121212122112212121112111111111111111111111", "positions_angstrom": [[9.825, 2.382, 13.058], [9.276, 6.598, 8.804], [5.179, 9.039, 13.39], [2.996, 5.014, 5.086], [5.404, 2.436, 10.238], [0.475, 8.031, 11.635], [0.726, 1.842, 12.373], [0.541, 0.208, 12.306], [1.563, 6.036, 6.817], [9.152, 6.377, 10.439], [0.243, 9.579, 11.104], [9.256, 2.443, 7.371], [2.486, 1.594, 8.811], [9.153, 9.751, 10.786], [8.118, 1.306, 7.26], [6.596, 0.059, 10.83], [4.217, 3.703, 12.199], [5.619, 5.34, 8.358], [3.173, 0.609, 11.227], [2.642, 0.275, 9.78], [7.87, 2.282, 11.171], [3.418, 9.474, 7.34], [8.06, 0.344, 12.952], [8.483, 7.932, 8.285], [5.959, 6.431, 13.484], [4.455, 5.193, 5.789], [5.246, 6.572, 5.427], [1.819, 4.564, 6.154], [7.791, 9.818, 11.665], [4.248, 5.209, 7.447], [6.409, 7.953, 13.474], [1.356, 3.861, 10.09], [8.166, 5.469, 15.523], [0.941, 5.255, 10.84], [0.328, 7.123, 8.75], [10.298, 6.05, 13.101], [3.163, 5.463, 15.738], [2.979, 3.871, 9.962], [0.644, 3.569, 8.658], [4.739, 2.2, 7.504], [10.146, 8.079, 6.376], [4.772, 8.794, 6.765], [10.432, 6.386, 11.53], [6.522, 4.073, 7.838], [7.016, 1.912, 6.226], [3.622, 9.763, 8.943], [6.17, 6.789, 7.885], [7.422, 8.374, 12.235], [5.922, 2.996, 6.747], [5.887, 7.631, 6.512], [6.768, 1.556, 10.169], [8.675, 8.676, 6.86], [0.867, 2.572, 10.964], [8.685, 10.321, 6.908], [1.166, 10.011, 9.868], [0.257, 4.085, 6.051], [2.465, 3.141, 6.675], [3.438, 4.158, 14.622], [2.119, 8.528, 7.194], [7.323, 1.287, 8.675], [10.026, 3.853, 7.504], [3.101, 0.407, 6.608], [5.366, 3.873, 5.487], [4.472, 3.744, 10.573], [0.922, 7.451, 7.256], [8.265, 1.983, 12.732], [7.368, 2.633, 13.871], [9.201, 5.213, 7.905], [3.471, 2.982, 13.471], [5.276, 5.044, 9.931], [3.167, 1.871, 7.355], [7.318, 8.254, 6.022], [9.664, 2.407, 22.384], [8.309, 9.411, 23.844], [3.058, 5.906, 23.854], [8.308, 5.906, 23.846], [9.676, 5.906, 22.377], [7.007, 4.154, 23.483], [9.676, 9.408, 22.376], [0.638, 2.372, 16.454], [9.282, 0.659, 18.106], [6.944, 2.424, 19.824], [1.762, 7.656, 23.484], [7.013, 7.657, 23.476], [4.264, 4.08, 18.328], [8.25, 0.671, 21.894], [5.859, 2.409, 23.912], [0.097, 2.214, 18.365], [8.28, 7.336, 16.312], [3.0, 4.149, 21.903], [4.218, 5.88, 20.274], [1.754, 0.659, 23.491], [4.664, 9.902, 15.976], [3.646, 9.433, 20.112], [9.733, 4.194, 18.186], [9.465, 5.923, 20.169], [7.966, 7.689, 19.837], [0.606, 2.407, 23.914], [5.529, 4.154, 22.099], [5.615, 2.459, 18.209], [3.024, 4.121, 19.846], [4.424, 5.907, 22.382], [0.28, 4.154, 22.101], [5.868, 5.912, 23.904], [1.692, 2.681, 19.538], [9.423, 2.396, 20.174], [3.013, 7.659, 21.9], [5.528, 0.661, 22.1], [4.412, 2.408, 22.391], [4.184, 2.384, 20.316], [2.834, 0.858, 19.786], [4.016, 7.362, 18.262], [5.87, 9.405, 23.906], [7.155, 8.317, 14.9], [5.539, 7.658, 22.088], [10.338, 6.517, 16.352], [7.007, 0.66, 23.483], [3.928, 1.049, 18.124], [4.424, 9.408, 22.384], [10.452, 9.408, 17.881], [3.05, 2.41, 23.872], [2.807, 7.479, 19.793], [8.251, 4.148, 21.895], [8.123, 4.165, 19.68], [0.617, 5.91, 23.908], [1.222, 0.39, 18.712], [3.058, 9.41, 23.856], [6.896, 5.924, 19.933], [0.28, 0.661, 22.1], [2.999, 0.67, 21.905], [5.442, 5.81, 18.397], [2.538, 9.667, 14.126], [1.755, 4.154, 23.49], [8.3, 2.409, 23.863], [1.142, 7.953, 18.813], [0.291, 7.658, 22.091], [5.706, 2.494, 16.208], [8.264, 7.659, 21.89], [7.995, 0.598, 19.699], [0.17, 6.087, 18.393], [9.384, 9.422, 20.192], [0.616, 9.404, 23.907], [9.422, 9.026, 16.09], [9.201, 7.627, 18.24], [3.943, 8.441, 14.838], [10.374, 4.44, 15.299], [6.831, 9.353, 19.895], [1.722, 5.647, 19.616], [1.414, 9.483, 16.505], [6.21, 4.541, 14.819], [1.914, 5.002, 16.652], [3.844, 10.41, 12.837], [1.888, 2.461, 13.358], [2.789, 6.848, 14.95], [6.746, 7.369, 17.734], [4.243, 1.629, 13.917], [0.765, 8.25, 14.59], [4.689, 5.655, 16.326], [5.212, 9.368, 18.152], [6.692, 0.682, 17.937], [6.827, 4.243, 18.045], [6.48, 0.614, 15.24], [2.61, 0.81, 15.967]]}, "structure_after_r2SCAN": {"cell_angstrom": [10.5, 10.5, 29.0], "elements": "O Si O O O O Si O O O Si O O O Si O O Si O Si O Si O O O Si O Si Si O Si Si O O O O Si O O O O O Si O O O O O Si Si Si Si O O O O O O O O Si O O Si Si Si O O Si O Si O Hf O O O Hf Hf Hf O O O Hf Hf O O O Hf Hf O O Hf O O O O Hf O O Hf Hf Hf O O O O O O Hf O Hf O O O O O Hf O Hf Hf O Hf O Hf O O O O O O Hf O Hf O O O O O Hf Hf O O O O Mg Pm O O O Pm O Mg O O O O Pm O Pm O O Pm Pm", "tags": "1010111101100101101110101000101111011100001000010010101001000001011011002222222111221221121211111221122211222111212121212121212122112212121112111111111111111111111", "positions_angstrom": [[9.816, 2.35, 12.993], [9.276, 6.598, 8.804], [5.041, 8.76, 13.006], [2.996, 5.014, 5.086], [5.395, 2.44, 10.186], [0.4, 8.011, 11.583], [0.708, 1.784, 12.296], [0.459, 0.174, 12.199], [1.563, 6.036, 6.817], [9.12, 6.332, 10.413], [0.183, 9.554, 11.01], [9.256, 2.443, 7.371], [2.486, 1.594, 8.811], [9.109, 9.746, 10.648], [8.118, 1.306, 7.26], [6.534, 0.052, 10.777], [4.237, 3.641, 12.167], [5.619, 5.34, 8.358], [3.087, 0.648, 11.181], [2.601, 0.26, 9.743], [7.876, 2.258, 11.112], [3.418, 9.474, 7.34], [8.028, 0.282, 12.857], [8.483, 7.932, 8.285], [5.98, 6.214, 13.078], [4.455, 5.193, 5.789], [5.246, 6.572, 5.427], [1.819, 4.564, 6.154], [7.751, 9.778, 11.544], [4.248, 5.209, 7.447], [6.321, 7.763, 13.136], [1.366, 3.863, 10.074], [8.1, 5.351, 15.187], [0.956, 5.268, 10.793], [0.328, 7.123, 8.75], [10.267, 5.989, 13.026], [3.097, 5.37, 15.49], [2.984, 3.876, 9.938], [0.644, 3.569, 8.658], [4.739, 2.2, 7.504], [10.146, 8.079, 6.376], [4.772, 8.794, 6.765], [10.408, 6.354, 11.469], [6.522, 4.073, 7.838], [7.016, 1.912, 6.226], [3.622, 9.763, 8.943], [6.17, 6.789, 7.885], [7.404, 8.297, 12.001], [5.922, 2.996, 6.747], [5.887, 7.631, 6.512], [6.743, 1.551, 10.145], [8.675, 8.676, 6.86], [0.853, 2.58, 10.926], [8.685, 10.321, 6.908], [1.142, 9.964, 9.79], [0.257, 4.085, 6.051], [2.465, 3.141, 6.675], [3.358, 3.999, 14.513], [2.119, 8.528, 7.194], [7.323, 1.287, 8.675], [10.026, 3.853, 7.504], [3.101, 0.407, 6.608], [5.366, 3.873, 5.487], [4.475, 3.742, 10.547], [0.922, 7.451, 7.256], [8.265, 1.923, 12.66], [7.352, 2.588, 13.768], [9.201, 5.213, 7.905], [3.463, 2.838, 13.37], [5.274, 5.049, 9.923], [3.167, 1.871, 7.355], [7.318, 8.254, 6.022], [9.618, 2.344, 21.87], [8.263, 9.348, 23.331], [3.012, 5.844, 23.341], [8.262, 5.844, 23.332], [9.63, 5.843, 21.864], [6.961, 4.092, 22.97], [9.63, 9.346, 21.862], [0.649, 2.293, 15.992], [9.218, 0.604, 17.592], [6.91, 2.352, 19.343], [1.716, 7.594, 22.971], [6.967, 7.595, 22.962], [4.217, 4.049, 17.859], [8.204, 0.608, 21.381], [5.813, 2.346, 23.399], [0.06, 2.134, 17.866], [8.229, 7.247, 15.896], [2.954, 4.087, 21.39], [4.182, 5.83, 19.77], [1.708, 0.596, 22.978], [4.613, 9.781, 15.618], [3.634, 9.384, 19.611], [9.695, 4.123, 17.632], [9.428, 5.823, 19.672], [7.901, 7.627, 19.33], [0.56, 2.344, 23.4], [5.483, 4.092, 21.586], [5.517, 2.415, 17.807], [2.94, 4.08, 19.336], [4.378, 5.845, 21.868], [0.234, 4.092, 21.588], [5.822, 5.85, 23.39], [1.647, 2.617, 19.043], [9.384, 2.345, 19.669], [2.966, 7.597, 21.386], [5.482, 0.598, 21.586], [4.366, 2.346, 21.877], [4.144, 2.328, 19.791], [2.772, 0.802, 19.286], [3.976, 7.348, 17.776], [5.823, 9.343, 23.392], [6.98, 8.151, 14.592], [5.493, 7.596, 21.574], [10.316, 6.443, 15.899], [6.961, 0.597, 22.969], [3.868, 0.947, 17.636], [4.377, 9.346, 21.87], [10.368, 9.324, 17.449], [3.004, 2.347, 23.359], [2.766, 7.44, 19.3], [8.205, 4.085, 21.382], [8.102, 4.115, 19.177], [0.571, 5.848, 23.395], [1.159, 0.324, 18.235], [3.012, 9.348, 23.342], [6.859, 5.861, 19.503], [0.234, 0.599, 21.587], [2.953, 0.608, 21.391], [5.404, 5.78, 17.977], [2.489, 9.513, 13.838], [1.709, 4.092, 22.977], [8.254, 2.346, 23.35], [1.084, 7.881, 18.376], [0.245, 7.595, 21.578], [5.589, 2.516, 15.836], [8.218, 7.597, 21.377], [7.944, 0.544, 19.19], [0.197, 6.008, 17.923], [9.348, 9.368, 19.66], [0.57, 9.342, 23.393], [9.378, 8.907, 15.622], [9.175, 7.52, 17.779], [3.888, 8.264, 14.562], [10.228, 4.362, 15.024], [6.788, 9.319, 19.419], [1.671, 5.624, 19.255], [1.374, 9.309, 16.154], [6.165, 4.473, 14.53], [1.873, 5.016, 16.51], [3.828, 10.238, 12.629], [1.89, 2.315, 13.278], [2.673, 6.689, 14.625], [6.701, 7.381, 17.372], [4.236, 1.462, 13.743], [0.755, 8.068, 14.31], [4.667, 5.656, 15.929], [5.159, 9.316, 17.758], [6.617, 0.616, 17.421], [6.768, 4.205, 17.602], [6.338, 0.624, 15.003], [2.536, 0.596, 15.584]]}, "notes_on_the_results": {"known_limit": "Where our DFT code holds a lanthanide's 4f shell in the core, it uses pslibrary's PAW files with an added f projector. That projector was set by agreement with VASP, so a repeat in VASP isn't wholly independent. "}, "run_times": ["melt and quench of 2 cells with the learned potential PET-MAD, 64 runs (163 atoms): 2,687 to 6,973 s each on 4 vCPUs (AMD EPYC, Intel Xeon).", "r²SCAN relaxation in our DFT code, 128 runs (163 atoms): 160 to 1,145 s each on 16 vCPUs (AMD EPYC, Intel Xeon).", "HSE06 single point in our DFT code, 4 runs (163 atoms): 549 to 961 s each on 16 vCPUs (AMD EPYC, Intel Xeon)."]}